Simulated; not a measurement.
{"property": "adsorption energy", "adsorbate": "HNCO", "adsorbate_name": "isocyanic acid", "adsorbate_formula": "CHNO", "surface": "α-cristobalite SiO₂(101) with 4.9 single silanols per nm²", "series": ["Adsorption of HNCO on the metals, nitrides and oxides that meet in selective deposition, changing the surface"], "definition": "The energy of the slab with one adsorbate, less those of the relaxed clean slab and the free adsorbate, so that a negative one means binding. It has no zero-point, thermal or spin–orbit term.", "method": "Plane-wave PAW DFT, with a dipole correction and Gaussian smearing of 0.01 eV, extrapolated to none. r²SCAN+rVV10 relaxed the slabs at a cutoff of 570 eV with the Γ point. rev-vdW-DF2, RPBE-D3, HSE06-D3 and ωB97M-V are self-consistent single points on those structures, at 510 eV (570 for ωB97M-V). D3 is the dftd3 library's, with zero damping for RPBE and Becke–Johnson damping for HSE06. The free adsorbate is in a box, at Γ. The DFT code's cutoffs are the middle of a smooth edge, and its single points have its search for lower electronic states. The slab's runs have no spin, and that with the adsorbate was tested for a magnetic state.", "slab": "The slab was cut from the bulk crystal, with two sheets of tetrahedra. Its lowest layers are held at the bulk's places, and their cut bonds are capped with H. Its top was annealed with the learned potential PET-MAD-S 1.6, and r²SCAN+rVV10 then chose among several forms. Its cell has 64 O, 32 Si and 16 H, and one adsorbate on one side, which is 0.61 per nm².", "search": "The learned potential PET-MAD with D3 proposed poses from 80 starts and 48 further moves, and a second search proposed other sites for a product. DFT took a few steps in 13 trials, and went on to relax 6. The search was for the whole molecule, and didn't look for its reactions, whose products may lie much lower. Starts were put in contact, so a barrier may lie between the gas and a structure here.", "known_errors": "Against 14 measured energies of small molecules on hydroxylated silica, r²SCAN+rVV10 failed our check. It missed them by 0.51 eV on average (95% of their mean), mostly binding too strongly, and changes between like cases by 0.30 eV (326%). The other methods' errors in the energies were 83% in rev-vdW-DF2, 78% in RPBE-D3, 101% in HSE06-D3 and 93% in ωB97M-V. All but one of those cases set a powder against the best site of a small patch of glass, which has deep hollows and strained Si. They leave out additions across a Si–O bond, by a rule made after the first results. On quartz, the one crystal, r²SCAN+rVV10's error was 5%. In 76 adsorptions of molecules on silicon and, less often, its oxide and nitride, mostly weak ones, the mean differences from our values corrected to CCSD(T) were 8% (0.05 eV) for r²SCAN+rVV10, 10% for rev-vdW-DF2, 12% for ωB97M-V, 15% for RPBE-D3 and 17% for HSE06-D3. In 70 random cases, two searches that were at least as thorough as this one differed by over 0.05 eV in five (by up to 1.2 eV, or about 50%), and in a sixth only one of them found a minimum with the molecule whole. So a lower structure is missed in a few per cent or more. In 25 cases, 1.3 to 2 times the area moved the energy by 0.02 eV on average (1%), and 0.19 at most. In 27 cases on nine crystalline faces, a slab half as thick again moved it by 0.01 eV on average (1%) and 0.08 at most, but on rutile TiO₂(110) the thickness moved it by up to 0.3 eV (12%).", "adsorption_energy_eV": {"r²SCAN+rVV10": -0.56, "rev-vdW-DF2": -0.52, "RPBE-D3": -0.46, "HSE06-D3": -0.59, "ωB97M-V": -0.54}, "agreement": "The 5 functionals agree on the sign. They span 0.13 eV, or 23% of r²SCAN+rVV10's value.", "lower_product_from_another_start": {"about": "So in r²SCAN+rVV10 the whole adsorbate is at best metastable. The barrier to this wasn't calculated and may be high, and other products may lie lower.", "binding": "It has become CH2NO2 (with OH from the slab, bonded to the surface's Si). Within the slab 1 Si–O bond opened.", "energy_from_the_same_zero_eV": {"r²SCAN+rVV10": -0.64, "rev-vdW-DF2": -0.49, "RPBE-D3": -0.24, "HSE06-D3": -0.73, "ωB97M-V": -0.64}}, "log10_of_the_desorption_rate_per_s": {"about": "Only an estimate, which takes the binding energy for the barrier. Its prefactor of 1e16 per second is assumed, and could be off by two or three powers of ten. Each 0.1 eV of error in the energy is about another, and r²SCAN+rVV10 mostly binds too strongly, so the true rate is probably higher, and may lie outside the range. A reaction may come first.", "150 °C": {"r²SCAN+rVV10": 9, "range_over_the_functionals": [9, 11]}, "300 °C": {"r²SCAN+rVV10": 11, "range_over_the_functionals": [11, 12]}}, "in_r²SCAN+rVV10": {"geometry": {"about": "A bond here is a distance within 0.4 Å of the sum of two covalent radii, or 0.3 Å with H.", "binding": "No atom of it is within bonding distance of the surface. It donates 1 hydrogen bond and accepts 1 hydrogen bond.", "hydrogen_bonds_ang": [{"adsorbate N–H···O": 1.81}, {"surface O–H···O": 1.82}], "height_of_its_lowest_N_over_the_outermost_O_ang": 1.25, "its_most_changed_bonds_free_and_adsorbed_ang": {"N–H": [[1.005, 1.023]], "C–N": [[1.212, 1.195]], "C–O": [[1.164, 1.179]]}, "largest_move_in_the_slab_but_for_H_ang": {"O": 0.33}, "shortest_distance_to_its_periodic_images_ang": 10.29}, "parts_of_the_energy_eV": {"straining_the_slab": 0.16, "straining_the_adsorbate": 0.03, "joining_the_two_in_those_shapes": -0.75}, "rVV10's_term_within_the_whole_eV": -0.13, "bader_charges_e": {"net_on_the_adsorbate's_atoms": -0.01, "at_its_closest_bonds_before_and_after": {"adsorbate H (which had bonds to 1 N)": [0.47, 0.56], "surface O (which had bonds to 1 H and 1 Si)": [-1.45, -1.44], "surface H (which had bonds to 1 O)": [0.62, 0.65], "adsorbate O (which had bonds to 1 C)": [-1.18, -1.23]}}, "dipole_of_the_free_adsorbate_debye": 2.06, "shift_of_the_vacuum_level_on_adsorption_eV": 0.05, "vibrations": {"about": "Harmonic and unscaled. The slab is fixed. Modes against the surface are rough, and those under 100 cm⁻¹ aren't listed.", "free_per_cm": [3667, 2332, 1327, 823, 633, 575], "adsorbed_per_cm": [3324, 2339, 1332, 870, 682, 632, 519, 167, 117], "change_of_zero_point_energy_on_adsorption_eV": 0.05}, "other_relaxed_structures": [{"binding": "No atom of it is within bonding distance of the surface. It donates 1 hydrogen bond and accepts 2 hydrogen bonds.", "energy_from_the_same_zero_eV": -0.55}], "structure": {"about": "In Å, from the slab's nearest atom, with z along the outward normal.", "cell_ang": [[12.857, 0.0, 0.0], [-2.052, 12.692, 0.0], [0.0, 0.0, 29.0]], "adsorbate": ["N 2.54 -0.30 1.19", "C 3.38 0.55 1.27", "O 4.29 1.29 1.42", "H 1.59 -0.25 0.83"], "nearest_atoms_of_the_slab": ["O 0.00 0.00 0.00", "H 5.22 2.41 0.33", "H -0.76 -0.56 0.19", "O 5.64 2.88 -0.41", "Si 0.10 0.66 -1.49", "O 1.36 1.66 -1.41", "O 2.48 -1.69 -1.85", "H 1.06 -3.44 -0.03", "O 3.45 -3.32 -0.09", "Si 5.41 2.16 -1.86", "O 3.87 1.76 -2.16", "O 0.30 -0.48 -2.62", "Si 3.79 -2.57 -1.49", "O 0.16 -3.54 -0.37", "O 5.06 -1.57 -1.39"]}}, "orbital_levels_from_the_vacuum_eV": {"about": "A thin slab's edges differ from a thick crystal's, and may be those of either face. An empty level within 1.2 eV of the vacuum is left out.", "r²SCAN+rVV10": {"clean_slab_over_the_whole_zone": {"highest_filled": -8.31, "lowest_empty": -1.59}, "free_adsorbate": {"highest_filled": -7.7}, "with_the_adsorbate_on_the_mesh": {"highest_filled": -7.92, "lowest_empty": -1.64, "shares_of_those_on_the_adsorbate": [0.95, 0.04]}}, "HSE06": {"clean_slab_over_the_whole_zone": {"highest_filled": -9.17, "lowest_empty": -1.4}, "free_adsorbate": {"highest_filled": -8.49}, "with_the_adsorbate_on_the_mesh": {"highest_filled": -8.67, "lowest_empty": -1.46, "shares_of_those_on_the_adsorbate": [0.96, 0.07]}}}, "runs_below": "They are those on the slab with its adsorbate, and any that ran out of memory. The references' had like inputs, and are left out with their warnings. The first steps were stopped after six on purpose, which the DFT code can call a failure.", "run_times": ["search for poses with the learned potential PET-MAD-S 1.6.0 and D3 (116 atoms): 1,157 s on 16 vCPUs (Intel Xeon).", "r²SCAN+rVV10 first steps from several poses in the DFT code, 4 runs (116 atoms): 216 to 407 s each on 8 vCPUs (AMD EPYC).", "r²SCAN+rVV10 relaxation, 5 runs (116 atoms): 122 to 292 s each on 8 vCPUs (AMD EPYC, Intel Xeon).", "relaxations with a learned potential, and not DFT (116 atoms): 42 s on one shared H100.", "r²SCAN+rVV10 forces at displaced structures, for vibrations, in the DFT code (116 atoms): 1,074 s on 8 vCPUs (AMD EPYC).", "r²SCAN+rVV10 single point, 3 runs (116 atoms): 122 to 220 s each on 8 vCPUs (AMD EPYC).", "rev-vdW-DF2 and RPBE single points, 2 runs (116 atoms): 46 to 57 s each on 8 vCPUs (AMD EPYC).", "HSE06 single point, 2 runs (116 atoms): 11 to 12 s each on one H200.", "ωB97M-V single point, 2 runs (116 atoms): 18 to 28 s each on one H200."]}